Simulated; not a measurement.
{"formula": "BaYCuO3", "space_group": "Cmcm", "property": "electronic permittivity and Born charges", "method": {"name": "HSE06 perturbation theory, with the ions held, on the structure from r²SCAN", "program": "dft", "known_error": "In our tests of HSE06 on 19 crystals without moments, the electronic permittivity was typically 2% from the measured one, and at worst 35% too low."}, "notes": ["The indices and the reflectance, at normal incidence, hold well below the gap and above the vibrations, and the polarisability is by Clausius and Mossotti's relation. A single permittivity is a mean over directions, and the single index and the reflectance follow from the mean electronic permittivity. The principal indices are listed lowest first, and the birefringence is their spread.", "Tensors have x along a and y in the plane of a and b, and a Born tensor is that of the atom at its site's listed position, with a row for each direction of the field. An element's sites are numbered in the structure's order.", "The structure's stability wasn't tested in HSE06.", "The remaining notes are on the crystal's structure and ground state.", "r²SCAN binds monovalent Cu in oxides too weakly against divalent Cu and the metal, by about 0.1 eV for each Cu atom in our test against measurement. So it makes Cu₂O unstable against CuO and Cu, though the real one is stable.", "r²SCAN puts Cu's and Ag's filled d levels too high, so such a compound's gap is typically 0.8 to 1.5 eV too narrow, and can close."], "caution": "Some of these results are doubtful; see the notes after them.", "structure": {"cell": {"a": 3.701, "b": 13.165, "c": 8.389}, "sites": [["Ba", "4c", 0, 0.3061, 0.25], ["Y", "4a", 0, 0, 0], ["Cu", "4c", 0, 0.606, 0.25], ["O", "4c", 0, 0.9373, 0.25], ["O", "8f", 0, 0.3902, 0.5354]], "relaxed_in": "r²SCAN", "starting_structure": "a calculated one from the Alexandria database"}, "values": {"electronic_permittivity": 3.96, "refractive_index": 1.99, "principal_refractive_indices": [1.958, 1.973, 2.041], "birefringence": 0.083, "reflectance_below_the_gap": 0.11, "electronic_polarisability_Å3_per_formula_unit": 12.1, "electronic_permittivity_tensor": [[4.17, 0, 0], [0, 3.89, 0], [0, 0, 3.83]], "born_charges_e": [{"site": "Ba", "mean": 2.74, "tensor": [[2.52, 0, 0], [0, 2.97, 0], [0, 0, 2.71]]}, {"site": "Y", "mean": 3.73, "tensor": [[4.24, 0, 0], [0, 2.93, -0.14], [0, 0.01, 4.02]]}, {"site": "Cu", "mean": 0.42, "tensor": [[-0.11, 0, 0], [0, 0.12, 0], [0, 0, 1.25]]}, {"site": "O1", "mean": -2.77, "tensor": [[-2.58, 0, 0], [0, -2.69, 0], [0, 0, -3.04]]}, {"site": "O2", "mean": -2.06, "tensor": [[-2.04, 0, 0], [0, -1.67, -0.04], [0, 0.02, -2.47]]}]}, "ground_state": {"method": "r²SCAN", "program": "dft", "energy_above_hull_meV_per_atom": 83, "magnetic_order": "none"}, "notes_on_the_results": {"notes": ["Those differ slightly, which adds to the error of any difference between the runs, and can by itself fail a check.", "The field's k-mesh was a little too coarse. So HSE06's response is corrected by two thirds of the change that r²SCAN shows from that mesh to a converged one, since HSE06's electronic permittivity changed by about that share in our tests. Uncorrected, the mean electronic permittivity is 3.93."]}, "run_times": {"this_property": ["HSE06 single point (12 atoms, 16 k-points): 19 s on 16 vCPUs (Intel Xeon).", "HSE06 DFPT permittivity and Born charges with their ground state (12 atoms, 16 k-points): 6.4 min on 16 vCPUs (Intel Xeon).", "r²SCAN DFPT permittivity and Born charges with their ground state (12 atoms, 16 k-points): 72 s on 4 vCPUs (Intel Xeon).", "r²SCAN DFPT permittivity and Born charges with their ground state (12 atoms, 48 k-points, further k-points of its own for the field's response): 16 s on 16 vCPUs (Intel Xeon).", "Together these used 1.9 vCPU-hours."]}}